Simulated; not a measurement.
{"formula": "PuHCl2", "space_group": "R3m", "property": "refractive index and optical absorption", "method": {"name": "r²SCAN+rVV10 by independent particles, moved to HSE06's gap, without excitons, local fields, phonons or spin–orbit coupling", "program": "dft", "known_error": "We have no test on magnets, and in our tests on 54 other crystals with direct gaps over 1.2 eV, it missed the refractive index measured below the gap by 3% on average."}, "notes": ["Spin–orbit coupling, which is left out, splits a partly filled f shell, and may change the gap and this spectrum markedly.", "The onsets share the error of HSE06's gap. We have no test on such magnets, and in our tests on four magnetic dioxides of actinides HSE06 missed the measured gap by 0.3 eV on average.", "Coordinates of k are in the reciprocal axes of the conventional cell.", "The remaining notes are on the crystal's structure and ground state.", "A partly filled 5f shell has several states in r²SCAN, and a calculation can end in one that is up to 0.1 eV per atom above the lowest, with another gap and another ranking of the magnetic orders.", "r²SCAN puts the filled 5f levels of plutonium too high and the empty ones too low, so the real gap may be much wider than r²SCAN's, as it was by 1.5 to 2 eV in our tests of three dioxides.", "The ground state's two gaps alone don't show whether spin–orbit coupling has inverted the bands.", "With spin–orbit coupling a gap in r²SCAN+rVV10 is usually too narrow, unless the bands are inverted, so it needn't be nearer the real one than the gap without.", "r²SCAN+rVV10 can choose the wrong magnetic order, or give one to a crystal that really has none."], "caution": "Some of these results are doubtful; see the notes after them.", "structure": {"cell": {"a": 3.869, "c": 19.351}, "sites": [["Pu", "3a", 0, 0, 0], ["H", "3a", 0, 0, 0.3323], ["Cl", "3a", 0, 0, 0.575], ["Cl", "3a", 0, 0, 0.7582]], "relaxed_in": "r²SCAN+rVV10", "starting_structure": "a calculated one from the Alexandria database"}, "values": {"refractive_index_at_long_wavelengths": 1.96, "electronic_permittivity": 3.84, "refractive_index_at_589_nm": 2.02, "refractive_index_at_589_nm_by_polarisation": {"across c": 2.09, "along c": 1.88}, "birefringence_at_long_wavelengths": 0.171, "birefringence_at_589_nm": 0.224, "abbe_number": 15, "onset_of_direct_absorption_at_1_per_μm_eV": 3.14, "onset_above_band_gap_eV": 0.17, "onset_of_direct_absorption_at_10_per_μm_eV": 3.2, "direct_absorption_at_589_nm_per_μm": 0, "efficiency_of_an_ideal_solar_cell_0.5_μm_thick_by_direct_absorption_percent": 3.0}, "ground_state": {"method": "r²SCAN+rVV10", "program": "dft", "energy_above_hull_meV_per_atom": 0, "magnetic_order": "ferromagnetic", "kind_of_order_is_decided_in_this_method": false}, "notes_on_the_results": {"notes": ["Every transition is moved up by 2.58 eV, which makes the least direct gap 3.14 eV, as in HSE06. The band gap in HSE06 is 2.98 eV, and without phonons nothing is absorbed between the two.", "The transition across r²SCAN+rVV10's least direct gap, at the zone-boundary point k = (0.5, 0, 0.5), is weak: its Kane energy 2|p|²/m is 0.02 eV, as a mean over polarisations (0.03 across c and 0.00 along c). No transition at that point up to 3.0 eV higher has a mean Kane energy of 1 eV. But absorption is strong just above that gap, so the transition across the least direct gap doesn't describe the edge.", "Some polarisation reaches 1 per μm at 3.14 eV, and at 3.40 eV all of them do, a spread of 0.26 eV. By axis, it is first reached at 3.14 eV across c and 3.39 eV along c.", "Up to 10 eV, the mean ε₂, smoothed by 0.1 eV, has 5 peaks, of which the lowest in energy and the most prominent are 2.4 at 3.4 eV, 2.9 at 7.7 eV, 3.5 at 8.4 eV and 4.7 at 9.7 eV.", "Sunlight (AM1.5G) offers 2.0 mA/cm² above the band gap of 2.98 eV, of which a film 500 nm thick on a mirror, with no reflection at its front, absorbs 1.2 by direct transitions. With only the radiative loss of a perfect absorber with that gap, a film's efficiency would be 3.0%. That is as uncertain as the absorption near the edge.", "The shift exceeds the gap that it corrects, so the strength of the absorption near the edge is uncertain. Where that absorption is strong, the index is uncertain too, even at long wavelengths. In a magnet one shift for all transitions is crude, and those within an ion's own shell, which colour many such crystals, are missing. Its magnetic order, with its orbitals, has less symmetry than the given structure, and so adds to any difference between polarisations. Domains, or warmth, would average that part out. Local fields would lower the index and the absorption most for light polarised perpendicular to its layers. In our tests on four layered semiconductors, that index less the one within the layers was 0.2 to 0.6 too high, so a large birefringence may be half the real one, and a small one many times too small or of the wrong sign. With Pu, spin–orbit coupling could lower the edge by anything from almost nothing to about 1.2 eV, and no value from this spectrum is corrected for that. If p, d or f levels of Pu form a band edge, spin–orbit coupling mixes them, which can brighten a weak or forbidden transition, though not one that parity forbids, and can shrink the spread between polarisations. r²SCAN+rVV10 misplaces the f levels of Pu, so the transitions from or to them are unreliable.", "The order of its spins splits polarisations that the given structure makes alike, so the spread of the onsets is unsure, and the birefringence may owe something to that order.", "The remaining notes are on the crystal's structure and ground state.", "The ground state's moments on plutonium are the spins alone, without the orbital moments that spin–orbit coupling brings. The real moments on plutonium, and their order, may be quite different, or they may vanish.", "The magnetic order is undecided, since the lowest states are too close to rank with confidence.", "A distortion to a lower symmetry shifts atoms by up to 0.01 Å, which is averaged out in the structure that is given."]}, "run_times": {"this_property": ["HSE06 single point with band energies, 2 runs (4 atoms, 81 k-points, bands at 6 k-points, spin-polarised): 2.2 to 3.6 min each on 16 vCPUs (Intel Xeon).", "PBEsol+U single point, 3 runs (4 atoms, 36 k-points, spin-polarised): 5 to 19 s each on 4 vCPUs (Intel Xeon), summing to 34 s.", "PBEsol+U search for the lowest filling of the orbitals (4 atoms, 36 k-points, spin-polarised, light settings): 44 s on 4 vCPUs (Intel Xeon).", "r²SCAN+rVV10 single point with independent-particle optics, 2 runs (4 atoms, 500 k-points, spin-polarised): 2.1 min (1 k-point for the optics, 19 empty bands) and 6.1 min (29 empty bands, k·p interpolation between the k-points) on 4 vCPUs (Intel Xeon).", "Together these used 2.2 vCPU-hours."]}}